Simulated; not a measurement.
{"formula": "Y8InAl2", "space_group": "Immm", "property": "electric field gradients and quadrupole couplings", "method": {"name": "r²SCAN", "program": "dft", "known_error": "In our tests on 74 crystals, none a known magnet or with a U, 83 quadrupole couplings lay typically 10% from the measured ones, but small ones can be far off, and in four salts with nearly degenerate d orbitals Fe's Mössbauer splittings were mostly 1.6 to 3 times too large."}, "notes": ["The gradients are for atoms at rest. Vzz is the tensor's principal value of largest size. A coupling is the size of eQVzz/h, for the isotope's tabulated quadrupole moment Q (Stone, IAEA, INDC(NDS)-0833, 2021). A site's number counts its element's sites in the structure's order.", "Spin–orbit coupling is left out, which can move the gradients at and beside In. In our tests it moved some heavy elements' by next to nothing, and Bi's in Bi₂Se₃ by over half.", "The gradients are those of the magnetic state, whose order, uneven filling of the orbitals or slight distortion can give a site a gradient or an asymmetry that the structure's symmetry forbids. Where it makes a site's atoms differ, the largest is given. An NQR line leaves out the hyperfine field of that order, which would split it.", "The remaining notes are on the crystal's structure and ground state.", "r²SCAN can give a metal moments that are too large, or that the real one lacks, and can choose the wrong order."], "caution": "Some of these results are doubtful; see the notes after them.", "structure": {"cell": {"a": 5.006, "b": 8.286, "c": 15.144}, "sites": [["Y", "4g", 0, 0.3043, 0], ["Y", "4i", 0, 0, 0.1501], ["Y", "8l", 0, 0.2155, 0.3427], ["In", "2b", 0, 0.5, 0.5], ["Al", "4j", 0.5, 0, 0.3067]], "relaxed_in": "r²SCAN", "starting_structure": "a calculated one from the Alexandria database"}, "values": {"sites": {"Y1": {"Vzz_1e21_V_per_m2": -5.56, "asymmetry": 0.13}, "Y2": {"Vzz_1e21_V_per_m2": 2.16, "asymmetry": 0.54}, "Y3": {"Vzz_1e21_V_per_m2": 3.64, "asymmetry": 0.06}, "In": {"Vzz_1e21_V_per_m2": -3.56, "asymmetry": 0.07, "isotope": "115In", "quadrupole_coupling_size_MHz": 66.4, "highest_NQR_line_MHz": 11.1}, "Al": {"Vzz_1e21_V_per_m2": 1.59, "asymmetry": 0.88, "Vzz_axis": "along b", "isotope": "27Al", "quadrupole_coupling_size_MHz": 5.64, "highest_NQR_line_MHz": 1.52}}}, "ground_state": {"method": "r²SCAN", "program": "dft", "energy_above_hull_meV_per_atom": 93, "magnetic_order": "antiferromagnetic"}, "notes_on_the_results": {"notes": ["By Löwdin's projections, Al's p orbital along the axis of Vzz holds 0.84 electrons, and the two across it 0.92 each on average. These counts move charge from anions to cations, so they compare only between sites with like neighbours, and to about 0.03 electron. In our tests an imbalance of under 0.2 electron followed the gradient poorly.", "At Y1, Y2, Y3 and In, a coarser mesh of k-points may change the gradient by up to a quarter, or by 0.04 × 10²¹ V/m² where it is small.", "Where the asymmetry is near 1, Vzz's sign and axis say little."]}, "run_times": {"this_property": ["r²SCAN single point with electric field gradients, 2 runs (22 atoms, spin-polarised): 46 s (150 k-points) and 75 s (324 k-points) on 16 vCPUs (AMD EPYC).", "r²SCAN single point (22 atoms, 150 k-points, spin-polarised): 46 s on 16 vCPUs (AMD EPYC).", "Together these used 45 vCPU-minutes."]}}